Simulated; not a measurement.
{"formula": "CoAuSb6", "space_group": "C2/m", "property": "electric field gradients and quadrupole couplings", "method": {"name": "r²SCAN+rVV10", "program": "dft", "known_error": "These runs use the DFT code's usual PAW data, as the ground state did."}, "notes": ["The gradients are for atoms at rest. Vzz is the tensor's principal value of largest size. A coupling is the size of eQVzz/h, for the isotope's tabulated quadrupole moment Q (Stone, IAEA, INDC(NDS)-0833, 2021). A site's number counts its element's sites in the structure's order.", "Spin–orbit coupling is left out, which can move the gradients at and beside Au and Sb. In our tests it moved some heavy elements' by next to nothing, and Bi's in Bi₂Se₃ by over half.", "The gradients are those of the magnetic state, whose order, uneven filling of the orbitals or slight distortion can give a site a gradient or an asymmetry that the structure's symmetry forbids. Where it makes a site's atoms differ, the largest is given. An NQR line leaves out the hyperfine field of that order, which would split it.", "The remaining notes are on the crystal's structure and ground state.", "r²SCAN puts the magnetic metals Cr, Fe and Co too low in energy beside many of their compounds, so one that has been made can seem unstable, most of all where that element is among its competing phases."], "caution": "Some of these results are doubtful; see the notes after them.", "structure": {"cell": {"a": 13.199, "b": 9.315, "c": 9.394, "beta": 134.43}, "sites": [["Co", "4e", 0.25, 0.25, 0], ["Au", "4f", 0.25, 0.25, 0.5], ["Sb", "4i", 0.143, 0, 0.2919], ["Sb", "4i", 0.1718, 0, 0.0126], ["Sb", "8j", 0.0156, 0.345, 0.8588], ["Sb", "8j", 0.1539, 0.1582, 0.6698]], "relaxed_in": "r²SCAN+rVV10", "starting_structure": "a calculated one from the Alexandria database"}, "values": {"sites": {"Co": {"Vzz_1e21_V_per_m2": -1.42, "asymmetry": 0.7, "isotope": "59Co", "quadrupole_coupling_size_MHz": 14.4, "highest_NQR_line_MHz": 2.92}, "Au": {"Vzz_1e21_V_per_m2": 2.68, "asymmetry": 0.6, "Vzz_axis": "at 89° to its shortest bond (to Sb)", "isotope": "197Au", "quadrupole_coupling_size_MHz": 35.5, "highest_NQR_line_MHz": 18.8}, "Sb1": {"Vzz_1e21_V_per_m2": -3.9, "asymmetry": 0.33, "isotope": "121Sb", "quadrupole_coupling_size_MHz": 51.2, "highest_NQR_line_MHz": 15.0}, "Sb2": {"Vzz_1e21_V_per_m2": -22.0, "asymmetry": 0.48, "isotope": "121Sb", "quadrupole_coupling_size_MHz": 288, "highest_NQR_line_MHz": 83.0}, "Sb3": {"Vzz_1e21_V_per_m2": -14.4, "asymmetry": 0.39, "isotope": "121Sb", "quadrupole_coupling_size_MHz": 189, "highest_NQR_line_MHz": 55.0}, "Sb4": {"Vzz_1e21_V_per_m2": -13.2, "asymmetry": 0.51, "isotope": "121Sb", "quadrupole_coupling_size_MHz": 173, "highest_NQR_line_MHz": 49.7}}}, "ground_state": {"method": "r²SCAN+rVV10", "program": "dft", "energy_above_hull_meV_per_atom": 77, "magnetic_order": "ferromagnetic", "kind_of_order_is_decided_in_this_method": false}, "notes_on_the_results": {"notes": ["At Au, a coarser mesh of k-points changes the gradient by 7%.", "By Löwdin's projections in the DFT code, Au's d orbitals hold 9.55 electrons, and dxy + dx²−y² − (dxz + dyz)/2 − dz² is −0.04, with z along the axis of Vzz. These counts move charge from anions to cations, so they compare only between sites with like neighbours, and to about 0.03 electron. A positive imbalance makes Vzz more positive, but uneven p orbitals, which aren't counted, often outweigh it.", "The gradient at Au is less sure than the known error says. Those of linear gold(I) were 11 to 38% too small, and those of square-planar gold(III) up to 1.9 mm/s off, most of all where the measured one is near zero.", "At Co, Sb1, Sb2, Sb3 and Sb4, a coarser mesh of k-points may change the gradient by up to a quarter, or by 0.04 × 10²¹ V/m² where it is small.", "The remaining notes are on the crystal's structure and ground state.", "The magnetic order is undecided, since the lowest states are too close to rank with confidence. DFT often gives a metal weak moments that the real one lacks, so this one's may not be real."]}, "run_times": {"this_property": ["r²SCAN+rVV10 single point with electric field gradients (16 atoms, 500 k-points, spin-polarised): 2.3 min on 16 vCPUs (Intel Xeon).", "r²SCAN+rVV10 single point with electric field gradients on a coarser k-mesh as a check (16 atoms, 6×6×6 k-mesh, spin-polarised): 2.1 min on 16 vCPUs (Intel Xeon).", "r²SCAN+rVV10 single point (16 atoms, 6×6×6 k-mesh, spin-polarised): 93 s on 16 vCPUs (AMD EPYC).", "Together these used 95 vCPU-minutes."]}}